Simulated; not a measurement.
{"compound": "C8H18Cl4Si2", "formula": "C8H18Cl4Si2", "g_per_mol": 312.2, "smiles": "CC(C)(C)[Si](Cl)(Cl)[Si](Cl)(Cl)C(C)(C)C", "crystal": "The start is a measured structure (at 150 K, Hinchley et al., 2001, doi:10.1039/b103315h; COD 7010759). As it's used here, it's in P-1 and is made of molecules, with 1 C8H18Cl4Si2 in a primitive cell.", "method": "Plane-wave PAW DFT in VASP 6.6.1, at 520 eV, without spin–orbit coupling. rev-vdW-DF2 relaxed the crystal, with its cell and in its starting symmetry unless a mode at Γ proved clearly unstable, and the free molecule. r²SCAN-D4, r²SCAN+rVV10 and, in all but the dearest crystals, PBE0-D4 are single points on those structures. The compound is taken to stay this crystal and to evaporate whole: melting, other crystal forms, the loss of a ligand and decomposition weren't calculated, so a value doesn't show that it can be sublimed. Each molecule is in a cube that keeps it over 9 Å from its images, with a dipole correction. The crystal's k-mesh is 3×2×2 for its energies, in a primitive cell of 6.6×7.4×8.7 Å. PBE0's exact exchange is cut off at 7 Å in both phases. No larger or smaller molecule was tried in the vapour. Every method shares rev-vdW-DF2's harmonic vibrations. The crystal has no thermal expansion or disorder, which overstates the entropy of sublimation and the pressure. The gas is ideal, with one conformer and any mirror image. Above its melting point the real pressure is the liquid's, which is lower. The vibrations come from finite differences, of 0.015 Å in the gas and 0.015 Å in the crystal, in a cell of 128 atoms at one k-point, with Phonopy and no dipole–dipole correction. Imaginary modes count as real, and none as under 8 cm⁻¹. By our own approximation, each group that can turn has a weak further spring, so that its entropy tends to a free rotor's and doesn't grow without limit.", "known_errors": ["In a check against measurements, rev-vdW-DF2 met our marks for enthalpies and temperatures, but missed our mark for changes between like compounds. They're mostly halides, carbonyls, cyclopentadienyls and β-diketonates, with no amide or alkoxide. Some vibrations, single points and gases' shapes were redone after its first scores.", "On 69 measured crystals the enthalpy's mean error was 13% in rev-vdW-DF2, 13% in r²SCAN-D4, 19% in r²SCAN+rVV10 and 11% in PBE0-D4, with biases of +8%, +3%, +17% and +3%. Part of that is the measurements', as two of one compound differ by 13% on average, in the 39 that have several. In rev-vdW-DF2 the change between 92 like pairs was off by 14 kJ/mol (81% of its mean size), with the right sign in 40 of the 53 changes of 10 kJ/mol or more.", "On 29, the kelvins at which a measured pressure is reached were off by 8%, 12%, 8% and 12%, in that order of methods, and the pressures by a mean 1.0, 1.6, 1.0 and 1.7 powers of ten. For the 16 metal-organics, hypothetical packings included, log10 of the calculated pressure over the measured one averaged +1.2, +1.9, +0.1 and +2.4, and 9 M(acac)3's entropies of sublimation were 12 to 20% too high, which r²SCAN+rVV10's high enthalpies offset.", "Hypothetical packings were off by 24% in 25 enthalpies and 15% in 6 temperatures, in rev-vdW-DF2. The worst temperature, ZrBr4's, was off by -44%.", "A second DFT program, our DFT code, repeated 44 early crystals' static energies on the same structures. It differed by a mean 1.5% in r²SCAN+rVV10, but was always lower in rev-vdW-DF2: by 4 to 7% for compounds with carbon, and by up to 18% for halides.", "In small crystals, 680 eV (six tested) or finer grids (five) moved the static energies by 0.6% at most. Another 3 Å on the least vacuum and the mesh's least repeat (eleven) moved them by up to 0.3%, or 2% in SbI3. A larger cell for the vibrations moved six crystals' entropies by up to 1.6%, and their lowest optical modes by up to 7%, but in 39 whose first cell had forces of over 0.04 eV/Å it moved the entropy by up to 6%, and in 17 of those a low mode by 10 to 58%. ", "For a random 30 early molecules of over 35 atoms, a longer search of the gas's shapes, from another seed, gained at most 0.6 kJ/mol (0.3% of the static energy). "], "spin": {"net_unpaired_electrons": "0", "about": "No other spin of the crystal's own molecule was calculated."}, "sublimation": [{"change": "C8H18Cl4Si2, crystal → C8H18Cl4Si2, gas", "static_energy_kJ_per_mol": {"rev-vdW-DF2": 100.2, "r²SCAN-D4": 84.3, "r²SCAN+rVV10": 98.2, "PBE0-D4": 84.2, "range": "16.0 kJ/mol, 17% of their mean size"}, "enthalpy_at_298_K_kJ_per_mol": {"rev-vdW-DF2": 96.0, "r²SCAN-D4": 80.0, "r²SCAN+rVV10": 93.9, "PBE0-D4": 79.9, "range": "16.1 kJ/mol, 18% of their mean size"}, "entropy_at_298_K_and_1_bar_J_per_mol_K": 211, "zero_point_change_kJ_per_mol": -1.9}], "vapour_pressure_over_the_crystal": {"°C": [25, 50, 100, 150], "log10_Pa": {"r²SCAN-D4": [2.0, 3.1, 4.8, 6.1], "r²SCAN+rVV10": [-0.4, 0.9, 2.9, 4.4], "PBE0-D4": [2.0, 3.1, 4.8, 6.1]}, "K_at_which_it_is_133_Pa_(1_Torr)": {"rev-vdW-DF2": 361, "r²SCAN-D4": 300, "r²SCAN+rVV10": 353, "PBE0-D4": 300, "range": "61 K, 19% of their mean size"}}, "parts_of_the_first_static_energy_kJ_per_mol": {"parting_the_rigid_molecules_in_rev-vdW-DF2": 101.1, "their_relaxing_in_the_gas_in_rev-vdW-DF2": -0.9, "the_D4_term_of_r²SCAN-D4": 59.1, "the_D4_term_of_PBE0-D4": 97.6}, "in_rev-vdW-DF2": {"mean_bonds_Å": {"measured": {"Si–Cl": 2.063, "Si–C": 1.881, "Si–Si": 2.369}, "relaxed_crystal": {"Si–Cl": 2.084, "Si–C": 1.899, "Si–Si": 2.371}, "gas": {"Si–Cl": 2.081, "Si–C": 1.903, "Si–Si": 2.369}}, "crystal": {"density_g_per_cm3": 1.406, "short_contacts_between_molecules_Å": {"H···H": 2.33, "Cl···H": 2.98, "Cl···C": 3.58}, "lowest_optical_modes_at_Γ_cm-1": "39 45 52 65 71 77 78 94 109 128 131 137", "space_group": "P-1", "hall_symbol": "-P 1", "cell_Å_and_degrees": [6.616, 7.428, 8.734, 94.833, 108.06, 111.929], "fractional_sites": "Cl 0.2013 0.5407 0.7302; Cl 0.7850 0.7025 0.8557; Si 0.4824 0.4794 0.8597; C 0.4347 0.2452 0.5713; C 0.6395 0.1776 0.8402; C 0.2022 0.0697 0.7364; C 0.4379 0.2299 0.7463; H 0.6047 0.3520 0.5729; H 0.2974 0.2890 0.5015; H 0.3972 0.0975 0.5021; H 0.6136 0.0329 0.7731; H 0.6461 0.1631 0.9661; H 0.8115 0.2898 0.8503; H 0.0534 0.1033 0.6713; H 0.1993 0.0518 0.8597; H 0.1735 0.9250 0.6674"}, "gas": {"C8H18Cl4Si2": {"search": "The learned potential OrbMol-v2 relaxed 24 shaken starts, with any groups turned, and no other isomer tried. DFT relaxed the shape that it has in the crystal's start, and the potential's lowest. They ended within 0.3 kJ/mol.", "dipole_D": 0.0, "symmetry_within_0.3_Å": {"symmetry_number": 2}, "lowest_modes_cm-1": "12i 40 50 75 75 102 122 123 123 147 153 169", "structure_Å": "Cl 2.146 0.420 1.533; Cl 0.038 -2.189 1.528; Cl -2.146 -0.420 -1.533; Cl -0.038 2.189 -1.528; Si 0.885 -0.716 0.328; Si -0.885 0.716 -0.328; C 3.003 -2.425 -0.341; C 1.022 -2.441 -1.894; C 2.605 -0.482 -1.891; C -3.003 2.425 0.341; C -1.022 2.441 1.894; C -2.605 0.482 1.891; C 1.930 -1.557 -1.021; C -1.930 1.557 1.021; H 2.559 -3.215 0.284; H 3.681 -1.826 0.286; H 3.612 -2.915 -1.122; H 1.641 -2.955 -2.651; H 0.260 -1.854 -2.428; H 0.507 -3.214 -1.302; H 3.251 0.183 -1.296; H 1.871 0.141 -2.425; H 3.238 -0.977 -2.647; H -2.559 3.215 -0.284; H -3.681 1.826 -0.286; H -3.612 2.915 1.122; H -1.641 2.955 2.651; H -0.260 1.854 2.428; H -0.507 3.214 1.302; H -3.251 -0.183 1.296; H -1.871 -0.141 2.425; H -3.238 0.977 2.647"}}}, "doubts": ["Some of these results are doubtful; see the notes after them."], "notes_on_the_results": {"doubts": ["Free C8H18Cl4Si2 has 1 mode under 15 cm⁻¹ in size. Unless it's only a group's turning, such a mode swings too far in the harmonic model, and each may overstate the pressure two to four times."]}, "run_times": ["r²SCAN single point on a molecule, to choose its spin, in VASP (32 atoms): 46 s on 16 vCPUs (AMD EPYC).", "rev-vdW-DF2 relaxation of a crystal and its cell in VASP (32 atoms): 91 s on 16 vCPUs (AMD EPYC).", "rev-vdW-DF2 force constants of a crystal by finite differences in VASP (128 atoms): 3,678 s on 16 vCPUs (AMD EPYC).", "phonons and free energies from the force constants, in Phonopy (32 atoms): 4 s on 4 vCPUs (Intel Xeon).", "single points on a crystal, up to r²SCAN+rVV10, in VASP (32 atoms): 92 s on 16 vCPUs (AMD EPYC).", "single points on a crystal, up to PBE0, in VASP (32 atoms): 619 s on 16 vCPUs (AMD EPYC).", "rev-vdW-DF2 single point on a molecule in its crystal's shape, in VASP (32 atoms): 289 s on 16 vCPUs (AMD EPYC).", "a search of a molecule's shapes, with the learned potential OrbMol-v2 (32 atoms): 39 s on 8 vCPUs (AMD EPYC).", "rev-vdW-DF2 relaxation of a molecule in VASP, 2 runs (32 atoms): 250 to 264 s each on 16 vCPUs (AMD EPYC, Intel Xeon).", "rev-vdW-DF2 force constants of a molecule by finite differences in VASP, 2 runs (32 atoms): 1,095 to 1,329 s each on 16 vCPUs (AMD EPYC).", "single points on a molecule, up to r²SCAN+rVV10, in VASP (32 atoms): 245 s on 16 vCPUs (AMD EPYC).", "single points on a molecule, up to PBE0, in VASP (32 atoms): 214 s on 16 vCPUs (AMD EPYC)."]}